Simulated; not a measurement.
{"formula": "Ba2SrF8", "space_group": "C2/m", "property": "altermagnetism and spin splitting", "method": {"name": "r²SCAN", "program": "dft", "known_error": "Its classing of a given order agreed with a second analysis for all 137 antiferromagnets in our tests, so it is as sure as the calculated order and structure."}, "notes": ["These values belong to the calculated collinear order, which may well not be the real one, and another order would have others.", "The remaining notes are on the crystal's structure and ground state.", "Where the moments lie on non-metals, the gap in r²SCAN can be far narrower than a hybrid functional's.", "r²SCAN can choose the wrong magnetic order, or give one to a crystal that really has none."], "caution": "The crystal's structure or ground state is in some doubt; see the notes after the results.", "values": {"is_altermagnet": false, "largest_spin_moment_within_a_sphere_μB": 0.55}, "structure": {"cell": {"a": 13.458, "b": 4.459, "c": 6.222, "beta": 112.68}, "sites": [["Ba", "4i", 0.3196, 0, 0.3222], ["Sr", "2a", 0, 0, 0], ["F", "4i", 0.1468, 0, 0.4189], ["F", "4i", 0.159, 0, 0.9004], ["F", "4i", 0.3553, 0, 0.8248], ["F", "4i", 0.4874, 0, 0.7543]], "relaxed_in": "r²SCAN", "starting_structure": "a calculated one from the Alexandria database"}, "ground_state": {"method": "r²SCAN", "program": "dft", "energy_above_hull_meV_per_atom": 33, "magnetic_order": "antiferromagnetic", "kind_of_order_is_decided_in_this_method": false}, "notes_on_the_results": {"notes": ["In the calculated order, spins are parallel out to 2.94 Å, and opposed in all of the F4–F4 pairs at 3.31 Å and in none of the F3–F3 pairs at 3.66 Å. An element's sites are numbered as they come in the structure. The real crystal's pattern can be another.", "It isn't an altermagnet, since a translation takes one spin's atoms to the other's, which makes the two spins' bands the same at every k-point. None of the orders that were searched is one.", "The remaining notes are on the crystal's structure and ground state.", "The crystal's relaxation began in space group Immm with 11 atoms in the primitive cell, and didn't keep that symmetry.", "The magnetic order is undecided, since the lowest states are too close to rank with confidence.", "The gap depends on the order: in r²SCAN and on the same k-points, another state, with a net moment of 2.0 μB per formula unit, has a gap that is 0.07 eV narrower."]}}